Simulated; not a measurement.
{"formula": "TiPt9Zn2", "space_group": "P4/mmm", "property": "plasma frequency and Fermi velocity", "method": {"name": "r²SCAN", "program": "The DFT code and BoltzTraP2 26.3.1", "known_error": "In our tests on 28 metals, its plasma frequencies missed the measured ones by 13% in the median and were mostly too high, most of all in the magnets Fe and FeSn, at 1.7 and 2.6 times the measured."}, "notes": ["BoltzTraP2 interpolated the bands from 1836 irreducible k-points. The sums over the Fermi surface are at 300 K, without spin–orbit coupling. The plasma frequency is Drude's, unscreened. All electrons are taken to have one mean free path λ, which isn't calculated. Correlations that make electrons heavier are left out."], "values": {"plasma_frequency_eV": 4.62, "rms_fermi_velocity_1e5_m_per_s": 3.96, "resistivity_times_mean_free_path_1e-16_ohm_m2": 9.9, "lowest_plasma_frequency_eV": 3.96, "highest_plasma_frequency_eV": 4.92, "resistivity_times_mean_free_path_along_best_axis_1e-16_ohm_m2": 8.74, "resistivity_times_mean_free_path_along_worst_axis_1e-16_ohm_m2": 13.5}, "structure": {"cell": {"a": 3.905, "c": 11.676}, "sites": [["Ti", "1a", 0, 0, 0], ["Pt", "1c", 0.5, 0.5, 0], ["Pt", "2e", 0, 0.5, 0.5], ["Pt", "2h", 0.5, 0.5, 0.3329], ["Pt", "4i", 0, 0.5, 0.1649], ["Zn", "2g", 0, 0, 0.3374]], "relaxed_in": "r²SCAN", "starting_structure": "a calculated one from the Alexandria database"}, "ground_state": {"method": "r²SCAN", "program": "dft", "energy_above_hull_meV_per_atom": 3, "magnetic_order": "none"}, "notes_on_the_results": {"notes": ["The plasma frequency is 4.92 eV in the ab plane and 3.96 along c, with a root mean square of 4.62. On their own k-mesh, these sums have 0.77 states per eV and atom at the Fermi level.", "The resistivity times λ is 8.74 × 10⁻¹⁶ Ω m² in the ab plane and 13.5 along c, with a harmonic mean of 9.90."]}, "run_times": {"this_property": ["r²SCAN single point with band energies (12 atoms, 256 k-points, bands at 56 k-points): 34 s on 4 vCPUs (AMD EPYC).", "r²SCAN single point with band energies, 9 runs (12 atoms, 256 k-points): from 11 s (bands at 126 k-points) to 27 s (bands at 918 k-points) on 16 vCPUs (AMD EPYC), summing to 3.3 min.", "BoltzTraP2, band interpolation and Boltzmann transport, 5 runs (12 atoms, 11 bands): from 4 s (56 irreducible k-points) to 26 s (1,836 irreducible k-points) on 4 vCPUs (AMD EPYC), summing to 49 s.", "Together these used 59 vCPU-minutes."]}}